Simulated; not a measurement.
{"material": "Si₀.₉₆₈₇₅Sn₀.₀₃₁₂₅/Si₀.₅Ge₀.₅ on Si₀.₈₄₃₇₅Ge₀.₁₅₆₂₅(110)", "family": "junctions of silicon, germanium and tin", "design": {"substrate": "Si0.84375Ge0.15625", "face": "110", "first": "Si0.96875Sn0.03125", "second": "Si0.5Ge0.5"}, "junction": "Si₀.₉₆₈₇₅Sn₀.₀₃₁₂₅/Si₀.₅Ge₀.₅ on Si₀.₈₄₃₇₅Ge₀.₁₅₆₂₅(110)", "substrate": "Si0.84375Ge0.15625", "face": "110", "method": "VASP. Each layer is strained to the substrate's lattice and relaxed in r²SCAN+rVV10. Its band edges are HSE06's, plus the shift that spin–orbit coupling gives the valence edge in r²SCAN. A superlattice of the two, relaxed in r²SCAN, lines them up. An alloy's conduction edge is the centre of its lowest unfolded valley. Its valence edge comes from the centre of its cell's three top levels, split again by the standard three-band formula, with its parents' calculated splitting under this strain and the cell's own strength of spin–orbit coupling.", "check_against_measurements": {"summary": "Against 19 measured junctions on (001), the barrier for holes missed by 0.10 eV on average, which passed narrowly. Most were measured by only one laboratory each, 17 have pure silicon as one side, and only three differ in tin, by up to 10%. The four barriers for electrons all join silicon to alloys with at most 35% germanium, so those in germanium-rich or tin alloys are unchecked, as are junctions of germanium with its tin alloys, the (110) face and the gaps.", "properties": {"barrier for holes": {"bar": "met", "least_change_taken_as_resolved": "0.2 eV"}, "barrier for electrons": {"bar": "missed, with only four measured junctions against the six needed, though those were 0.05 eV off on average", "least_change_taken_as_resolved": "0.2 eV"}}}, "limits": "The atoms are at rest and the interfaces abrupt. Each layer is taken as coherent and uniform, whether or not it could be grown so. This method's gaps are mostly too small, by up to about 0.3 eV in cubic III–V compounds, 0.5 in cubic II–VI ones and 0.9 in ZnO, so it can close a narrow gap that is really open. Against the centre of the top levels in cells of 256 atoms, in r²SCAN without spin–orbit coupling, an alloy's valence edge was mostly within 0.04 eV, but up to 0.12 too low in alloys of very unlike anions, whose highest, partly localised level lay up to 0.18 above it. The small cell also mixes the valleys, so the conduction edge can lie 0.3 eV above the cell's lowest level, and is then uncertain by about 0.1.", "definition": "A barrier is the step in energy that a carrier meets in passing from the first layer into the second, as the mean of the superlattice's two interfaces. For electrons it is the second layer's conduction edge less the first's, and for holes the first layer's valence edge less the second's.", "barriers_eV": {"HSE06": {"electrons": 0.16, "holes": -0.373}, "HSE06 with spin–orbit coupling": {"electrons": 0.16, "holes": -0.387}}, "alignment_as_calculated": "of type II, with electrons in the first layer and holes in the second, whose edges lie 0.64 eV apart, though its smaller barrier is near enough to zero for the method's error to change the type", "first_layer": {"material": "Si0.96875Sn0.03125", "cell": "one special quasirandom structure of 32 atoms", "unstrained_a_by_Vegards_law_A": 5.466, "mean_strain_in_plane_percent": 0.0, "strain_along_growth_axis_percent": -0.04, "mean_tensile_stress_in_plane_GPa": 0.0, "mean_bond_lengths_A": {"Si–Si": 2.357, "Si–Sn": 2.518}, "band_gap_eV": {"HSE06": 1.063, "HSE06 with spin–orbit coupling": 1.03}, "HSE06_valleys_above_conduction_edge_eV": {"Δ": [0.02, 0.02, 0.0], "X": [0.12, 0.12, 0.1], "L": [1.01, 1.01, 1.02, 1.02], "Γ": [2.08]}, "splitting_of_top_two_valence_bands_from_its_parents_under_this_strain_eV": 0.0, "small_cells_own_highest_level_above_the_valence_edge_eV": 0.016, "structure_before_relaxing": {"cell_A": [[7.73, 0.0, 0.0], [0.0, 10.932, 0.0], [0.0, 0.0, 7.73]], "symbols": ["Si", "Si", "Si", "Si", "Si", "Si", "Si", "Si", "Si", "Si", "Si", "Si", "Si", "Si", "Si", "Si", "Si", "Si", "Si", "Si", "Si", "Si", "Si", "Si", "Si", "Si", "Si", "Si", "Si", "Sn", "Si", "Si"], "positions_A": [[0.0, 0.0, 0.966], [0.0, 1.366, 2.899], [1.933, 2.733, 2.899], [1.933, 4.1, 0.966], [0.0, 0.0, 4.831], [0.0, 1.366, 6.764], [1.933, 2.733, 6.764], [1.933, 4.1, 4.831], [0.0, 5.466, 0.966], [0.0, 6.832, 2.899], [1.933, 8.199, 2.899], [1.933, 9.566, 0.966], [0.0, 5.466, 4.831], [0.0, 6.832, 6.764], [1.933, 8.199, 6.764], [1.933, 9.566, 4.831], [3.865, 0.0, 0.966], [3.865, 1.366, 2.899], [5.798, 2.733, 2.899], [5.798, 4.1, 0.966], [3.865, 0.0, 4.831], [3.865, 1.366, 6.764], [5.798, 2.733, 6.764], [5.798, 4.1, 4.831], [3.865, 5.466, 0.966], [3.865, 6.832, 2.899], [5.798, 8.199, 2.899], [5.798, 9.566, 0.966], [3.865, 5.466, 4.831], [3.865, 6.832, 6.764], [5.798, 8.199, 6.764], [5.798, 9.566, 4.831]]}, "structure_after_relaxing": {"cell_A": [[7.73, 0.0, 0.0], [0.0, 10.932, 0.0], [0.0, 0.0, 7.727]], "symbols": ["Si", "Si", "Si", "Si", "Si", "Si", "Si", "Si", "Si", "Si", "Si", "Si", "Si", "Si", "Si", "Si", "Si", "Si", "Si", "Si", "Si", "Si", "Si", "Si", "Si", "Si", "Si", "Si", "Si", "Sn", "Si", "Si"], "positions_A": [[0.0, 0.027, 0.985], [-0.0, 1.367, 2.898], [1.913, 2.705, 2.898], [1.913, 4.072, 0.985], [-0.0, 0.027, 4.81], [-0.0, 1.368, 6.761], [1.933, 2.732, 6.761], [1.913, 4.072, 4.811], [-0.0, 5.469, 0.968], [0.0, 6.833, 2.898], [1.93, 8.196, 2.898], [1.914, 9.594, 0.985], [-0.0, 5.469, 4.827], [0.0, 6.839, 6.761], [1.818, 8.299, 6.761], [1.914, 9.594, 4.81], [3.865, 0.001, 0.966], [3.865, 1.365, 2.898], [5.817, 2.705, 2.898], [5.817, 4.072, 0.985], [3.865, 0.001, 4.829], [3.865, 1.367, 6.761], [5.797, 2.732, 6.761], [5.817, 4.072, 4.811], [3.865, 5.366, 1.08], [3.865, 6.826, 2.898], [5.8, 8.196, 2.898], [5.816, 9.594, 0.985], [3.865, 5.366, 4.715], [3.865, 6.833, 6.761], [5.912, 8.299, 6.761], [5.816, 9.594, 4.81]]}}, "second_layer": {"material": "Si0.5Ge0.5", "cell": "one special quasirandom structure of 32 atoms", "unstrained_a_by_Vegards_law_A": 5.541, "mean_strain_in_plane_percent": -1.35, "strain_along_growth_axis_percent": 0.43, "mean_tensile_stress_in_plane_GPa": -2.6, "mean_bond_lengths_A": {"Ge–Ge": 2.422, "Si–Ge": 2.38, "Si–Si": 2.344}, "band_gap_eV": {"HSE06": 0.85, "HSE06 with spin–orbit coupling": 0.804}, "HSE06_valleys_above_conduction_edge_eV": {"Δ": [0.15, 0.15, 0.0], "X": [0.28, 0.28, 0.06], "L": [0.75, 0.75, 0.53, 0.53], "Γ": [1.74]}, "splitting_of_top_two_valence_bands_from_its_parents_under_this_strain_eV": 0.081, "small_cells_own_highest_level_above_the_valence_edge_eV": -0.009, "structure_before_relaxing": {"cell_A": [[7.73, 0.0, 0.0], [0.0, 10.932, 0.0], [0.0, 0.0, 7.9]], "symbols": ["Ge", "Si", "Ge", "Ge", "Ge", "Si", "Si", "Si", "Ge", "Ge", "Si", "Ge", "Ge", "Ge", "Ge", "Si", "Si", "Si", "Si", "Ge", "Si", "Si", "Ge", "Si", "Si", "Ge", "Ge", "Ge", "Si", "Ge", "Si", "Si"], "positions_A": [[0.0, 0.0, 0.988], [0.0, 1.366, 2.963], [1.933, 2.733, 2.963], [1.933, 4.1, 0.988], [0.0, 0.0, 4.938], [0.0, 1.366, 6.913], [1.933, 2.733, 6.913], [1.933, 4.1, 4.938], [0.0, 5.466, 0.988], [0.0, 6.832, 2.963], [1.933, 8.199, 2.963], [1.933, 9.566, 0.988], [0.0, 5.466, 4.938], [0.0, 6.832, 6.913], [1.933, 8.199, 6.913], [1.933, 9.566, 4.938], [3.865, 0.0, 0.988], [3.865, 1.366, 2.963], [5.798, 2.733, 2.963], [5.798, 4.1, 0.988], [3.865, 0.0, 4.938], [3.865, 1.366, 6.913], [5.798, 2.733, 6.913], [5.798, 4.1, 4.938], [3.865, 5.466, 0.988], [3.865, 6.832, 2.963], [5.798, 8.199, 2.963], [5.798, 9.566, 0.988], [3.865, 5.466, 4.938], [3.865, 6.832, 6.913], [5.798, 8.199, 6.913], [5.798, 9.566, 4.938]]}, "structure_after_relaxing": {"cell_A": [[7.73, 0.0, 0.0], [0.0, 10.932, 0.0], [0.0, 0.0, 7.87]], "symbols": ["Ge", "Si", "Ge", "Ge", "Ge", "Si", "Si", "Si", "Ge", "Ge", "Si", "Ge", "Ge", "Ge", "Ge", "Si", "Si", "Si", "Si", "Ge", "Si", "Si", "Ge", "Si", "Si", "Ge", "Ge", "Ge", "Si", "Ge", "Si", "Si"], "positions_A": [[-0.0, 0.063, 0.984], [-0.027, 1.386, 2.967], [1.947, 2.713, 2.98], [1.962, 4.07, 0.953], [0.0, 0.006, 4.919], [0.027, 1.386, 6.87], [1.947, 2.713, 6.856], [1.961, 4.07, 4.945], [0.0, 5.476, 0.984], [0.03, 6.855, 2.968], [1.95, 8.231, 2.981], [1.962, 9.582, 1.015], [-0.0, 5.419, 4.919], [-0.03, 6.855, 6.869], [1.949, 8.232, 6.858], [1.962, 9.581, 4.892], [3.865, 0.058, 0.984], [3.892, 1.334, 2.964], [5.783, 2.713, 2.981], [5.769, 4.07, 1.014], [3.865, 0.007, 4.919], [3.838, 1.334, 6.873], [5.784, 2.713, 6.857], [5.769, 4.07, 4.892], [3.865, 5.471, 0.984], [3.835, 6.796, 2.965], [5.781, 8.232, 2.98], [5.768, 9.582, 0.953], [3.865, 5.42, 4.919], [3.895, 6.796, 6.873], [5.78, 8.231, 6.856], [5.768, 9.582, 4.945]]}}, "superlattice_before_relaxing": {"cell_A": [[7.73, 0.0, 0.0], [0.0, 10.932, 0.0], [0.0, 0.0, 31.194]], "symbols": ["Si", "Si", "Si", "Si", "Si", "Si", "Si", "Si", "Si", "Si", "Si", "Si", "Si", "Si", "Si", "Si", "Si", "Si", "Si", "Si", "Si", "Si", "Si", "Si", "Si", "Si", "Si", "Si", "Si", "Sn", "Si", "Si", "Si", "Si", "Si", "Si", "Si", "Si", "Si", "Si", "Si", "Si", "Si", "Si", "Si", "Si", "Si", "Si", "Si", "Si", "Si", "Si", "Si", "Si", "Si", "Si", "Si", "Si", "Si", "Si", "Si", "Sn", "Si", "Si", "Ge", "Si", "Ge", "Ge", "Ge", "Si", "Si", "Si", "Ge", "Ge", "Si", "Ge", "Ge", "Ge", "Ge", "Si", "Si", "Si", "Si", "Ge", "Si", "Si", "Ge", "Si", "Si", "Ge", "Ge", "Ge", "Si", "Ge", "Si", "Si", "Ge", "Si", "Ge", "Ge", "Ge", "Si", "Si", "Si", "Ge", "Ge", "Si", "Ge", "Ge", "Ge", "Ge", "Si", "Si", "Si", "Si", "Ge", "Si", "Si", "Ge", "Si", "Si", "Ge", "Ge", "Ge", "Si", "Ge", "Si", "Si"], "positions_A": [[7.73, 0.027, 0.985], [7.73, 1.367, 2.898], [1.913, 2.705, 2.898], [1.913, 4.072, 0.985], [7.73, 0.027, 4.81], [7.73, 1.368, 6.761], [1.933, 2.732, 6.761], [1.913, 4.072, 4.811], [7.73, 5.469, 0.968], [7.73, 6.833, 2.898], [1.93, 8.196, 2.898], [1.914, 9.594, 0.985], [7.73, 5.469, 4.827], [7.73, 6.839, 6.761], [1.818, 8.299, 6.761], [1.914, 9.594, 4.81], [3.865, 0.001, 0.966], [3.865, 1.365, 2.898], [5.817, 2.705, 2.898], [5.817, 4.072, 0.985], [3.865, 0.001, 4.829], [3.865, 1.367, 6.761], [5.797, 2.732, 6.761], [5.817, 4.072, 4.811], [3.865, 5.366, 1.08], [3.865, 6.826, 2.898], [5.8, 8.196, 2.898], [5.816, 9.594, 0.985], [3.865, 5.366, 4.715], [3.865, 6.833, 6.761], [5.912, 8.299, 6.761], [5.816, 9.594, 4.81], [7.73, 0.027, 8.712], [7.73, 1.367, 10.624], [1.913, 2.705, 10.624], [1.913, 4.072, 8.711], [7.73, 0.027, 12.537], [7.73, 1.368, 14.488], [1.933, 2.732, 14.488], [1.913, 4.072, 12.537], [7.73, 5.469, 8.695], [7.73, 6.833, 10.624], [1.93, 8.196, 10.624], [1.914, 9.594, 8.712], [7.73, 5.469, 12.554], [7.73, 6.839, 14.488], [1.818, 8.299, 14.488], [1.914, 9.594, 12.537], [3.865, 0.001, 8.692], [3.865, 1.365, 10.624], [5.817, 2.705, 10.624], [5.817, 4.072, 8.711], [3.865, 0.001, 12.556], [3.865, 1.367, 14.488], [5.797, 2.732, 14.488], [5.817, 4.072, 12.537], [3.865, 5.366, 8.807], [3.865, 6.826, 10.624], [5.8, 8.196, 10.624], [5.816, 9.594, 8.712], [3.865, 5.366, 12.442], [3.865, 6.833, 14.488], [5.912, 8.299, 14.488], [5.816, 9.594, 12.537], [7.73, 0.063, 16.437], [7.703, 1.386, 18.421], [1.947, 2.713, 18.434], [1.962, 4.07, 16.407], [0.0, 0.006, 20.372], [0.027, 1.386, 22.324], [1.947, 2.713, 22.31], [1.961, 4.07, 20.399], [0.0, 5.476, 16.437], [0.03, 6.855, 18.422], [1.95, 8.231, 18.435], [1.962, 9.582, 16.468], [7.73, 5.419, 20.372], [7.7, 6.855, 22.323], [1.949, 8.232, 22.311], [1.962, 9.581, 20.346], [3.865, 0.058, 16.437], [3.892, 1.334, 18.418], [5.783, 2.713, 18.435], [5.769, 4.07, 16.468], [3.865, 0.007, 20.372], [3.838, 1.334, 22.327], [5.784, 2.713, 22.311], [5.769, 4.07, 20.346], [3.865, 5.471, 16.437], [3.835, 6.796, 18.419], [5.781, 8.232, 18.433], [5.768, 9.582, 16.406], [3.865, 5.42, 20.372], [3.895, 6.796, 22.326], [5.78, 8.231, 22.31], [5.768, 9.582, 20.399], [7.73, 0.063, 24.307], [7.703, 1.386, 26.291], [1.947, 2.713, 26.304], [1.962, 4.07, 24.277], [0.0, 0.006, 28.242], [0.027, 1.386, 30.194], [1.947, 2.713, 30.18], [1.961, 4.07, 28.269], [0.0, 5.476, 24.307], [0.03, 6.855, 26.292], [1.95, 8.231, 26.305], [1.962, 9.582, 24.338], [7.73, 5.419, 28.242], [7.7, 6.855, 30.193], [1.949, 8.232, 30.181], [1.962, 9.581, 28.216], [3.865, 0.058, 24.307], [3.892, 1.334, 26.288], [5.783, 2.713, 26.305], [5.769, 4.07, 24.338], [3.865, 0.007, 28.242], [3.838, 1.334, 30.197], [5.784, 2.713, 30.181], [5.769, 4.07, 28.216], [3.865, 5.471, 24.307], [3.835, 6.796, 26.288], [5.781, 8.232, 26.303], [5.768, 9.582, 24.276], [3.865, 5.42, 28.242], [3.895, 6.796, 30.196], [5.78, 8.231, 30.18], [5.768, 9.582, 28.269]]}, "superlattice_after_relaxing": {"cell_A": [[7.73, 0.0, 0.0], [0.0, 10.932, 0.0], [0.0, 0.0, 31.194]], "symbols": ["Si", "Si", "Si", "Si", "Si", "Si", "Si", "Si", "Si", "Si", "Si", "Si", "Si", "Si", "Si", "Si", "Si", "Si", "Si", "Si", "Si", "Si", "Si", "Si", "Si", "Si", "Si", "Si", "Si", "Sn", "Si", "Si", "Si", "Si", "Si", "Si", "Si", "Si", "Si", "Si", "Si", "Si", "Si", "Si", "Si", "Si", "Si", "Si", "Si", "Si", "Si", "Si", "Si", "Si", "Si", "Si", "Si", "Si", "Si", "Si", "Si", "Sn", "Si", "Si", "Ge", "Si", "Ge", "Ge", "Ge", "Si", "Si", "Si", "Ge", "Ge", "Si", "Ge", "Ge", "Ge", "Ge", "Si", "Si", "Si", "Si", "Ge", "Si", "Si", "Ge", "Si", "Si", "Ge", "Ge", "Ge", "Si", "Ge", "Si", "Si", "Ge", "Si", "Ge", "Ge", "Ge", "Si", "Si", "Si", "Ge", "Ge", "Si", "Ge", "Ge", "Ge", "Ge", "Si", "Si", "Si", "Si", "Ge", "Si", "Si", "Ge", "Si", "Si", "Ge", "Ge", "Ge", "Si", "Ge", "Si", "Si"], "positions_A": [[7.731, -0.019, 0.955], [7.729, 1.366, 2.848], [1.921, 2.713, 2.87], [1.938, 4.096, 0.966], [7.73, 0.045, 4.781], [7.73, 1.376, 6.739], [1.934, 2.735, 6.74], [1.91, 4.069, 4.788], [7.73, 5.444, 1.007], [7.731, 6.834, 2.905], [1.93, 8.196, 2.902], [1.939, 9.577, 0.993], [7.73, 5.47, 4.824], [7.73, 6.843, 6.748], [1.817, 8.303, 6.745], [1.91, 9.604, 4.8], [3.864, -0.002, 0.973], [3.866, 1.37, 2.893], [5.809, 2.712, 2.882], [5.792, 4.107, 0.994], [3.865, 0.003, 4.819], [3.865, 1.37, 6.747], [5.796, 2.735, 6.747], [5.82, 4.07, 4.797], [3.866, 5.453, 0.961], [3.864, 6.836, 2.85], [5.8, 8.196, 2.89], [5.791, 9.566, 0.966], [3.865, 5.358, 4.663], [3.865, 6.834, 6.715], [5.913, 8.303, 6.737], [5.821, 9.604, 4.791], [7.73, 0.031, 8.687], [7.73, 1.37, 10.601], [1.914, 2.711, 10.596], [1.915, 4.077, 8.686], [7.73, 0.026, 12.512], [7.731, 1.397, 14.438], [1.941, 2.724, 14.427], [1.917, 4.084, 12.501], [7.73, 5.471, 8.674], [7.73, 6.837, 10.596], [1.929, 8.199, 10.603], [1.915, 9.598, 8.694], [7.73, 5.473, 12.519], [7.73, 6.866, 14.427], [1.826, 8.299, 14.457], [1.916, 9.597, 12.512], [3.865, 0.005, 8.677], [3.865, 1.371, 10.607], [5.817, 2.71, 10.604], [5.816, 4.077, 8.693], [3.865, -0.001, 12.533], [3.864, 1.366, 14.46], [5.789, 2.726, 14.442], [5.814, 4.084, 12.511], [3.865, 5.375, 8.778], [3.865, 6.834, 10.602], [5.801, 8.199, 10.594], [5.816, 9.598, 8.687], [3.865, 5.377, 12.426], [3.866, 6.826, 14.495], [5.905, 8.297, 14.44], [5.814, 9.598, 12.501], [7.73, 0.113, 16.466], [7.703, 1.384, 18.471], [1.938, 2.703, 18.464], [1.936, 4.044, 16.428], [-0.0, -0.014, 20.401], [0.028, 1.378, 22.345], [1.946, 2.709, 22.331], [1.964, 4.071, 20.423], [-0.0, 5.501, 16.394], [0.029, 6.851, 18.411], [1.949, 8.233, 18.429], [1.937, 9.598, 16.457], [7.73, 5.417, 20.374], [7.699, 6.851, 22.334], [1.951, 8.228, 22.326], [1.966, 9.571, 20.353], [3.865, 0.06, 16.429], [3.891, 1.328, 18.422], [5.79, 2.705, 18.451], [5.796, 4.031, 16.459], [3.865, 0.005, 20.382], [3.838, 1.331, 22.339], [5.785, 2.709, 22.324], [5.765, 4.07, 20.358], [3.866, 5.386, 16.564], [3.834, 6.789, 18.474], [5.78, 8.232, 18.441], [5.794, 9.609, 16.425], [3.865, 5.424, 20.423], [3.896, 6.793, 22.368], [5.778, 8.228, 22.334], [5.763, 9.571, 20.418], [7.73, 0.061, 24.331], [7.703, 1.384, 26.313], [1.947, 2.708, 26.334], [1.961, 4.064, 24.303], [0.0, 0.01, 28.264], [0.027, 1.358, 30.241], [1.939, 2.72, 30.241], [1.959, 4.057, 28.307], [0.0, 5.475, 24.328], [0.031, 6.853, 26.321], [1.952, 8.23, 26.328], [1.963, 9.579, 24.356], [7.73, 5.414, 28.277], [7.701, 6.827, 30.254], [1.943, 8.232, 30.211], [1.96, 9.579, 28.24], [3.865, 0.056, 24.323], [3.893, 1.327, 26.306], [5.782, 2.708, 26.327], [5.769, 4.065, 24.358], [3.865, 0.01, 28.266], [3.839, 1.335, 30.224], [5.792, 2.719, 30.229], [5.771, 4.057, 28.243], [3.865, 5.464, 24.337], [3.834, 6.788, 26.312], [5.779, 8.23, 26.335], [5.768, 9.579, 24.302], [3.865, 5.409, 28.258], [3.895, 6.798, 30.193], [5.787, 8.233, 30.224], [5.771, 9.579, 28.304]]}, "run_times": ["r²SCAN+rVV10 relaxation of a strained layer in VASP, 2 runs (32 atoms): 834 to 1,053 s each on 16 vCPUs (AMD EPYC, Intel Xeon).", "r²SCAN and HSE06 levels of a strained layer in VASP, 2 runs (32 atoms): 561 to 1,882 s each on 16 vCPUs (AMD EPYC).", "r²SCAN levels of a strained layer, without and with spin–orbit coupling, in VASP, 2 runs (32 atoms): 231 to 479 s each on 16 vCPUs (Intel Xeon).", "r²SCAN relaxation of the superlattice in VASP (128 atoms): 1,293 s on 60 vCPUs (AMD EPYC)."]}